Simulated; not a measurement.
{"formula": "InOF", "space_group": "Pbcm", "property": "effective masses", "method": {"name": "r²SCAN without spin–orbit coupling or phonons, as the bare bands' conductivity masses, averaged over each edge's carriers at 300 K", "program": "The DFT code and BoltzTraP2 26.3.1", "known_error": "In our tests against HSE06 with spin–orbit coupling, r²SCAN's mean masses were 8% off for the electrons of 12 semiconductors and 13% off for the holes of nine, which were mostly too light."}, "notes": ["A carrier's mass is the harmonic mean over directions.", "The distance to the next band is the least at one k-point, among the states within 0.1 eV of the edge.", "Values are capped at 50 mₑ. A heavier mass is only rough, and the interpolation's noise can make it far too light.", "The remaining notes are on the crystal's structure and ground state.", "The gap of an oxide of Zn, Cd, In or tetravalent Sn in r²SCAN is often half the real one."], "caution": "The crystal's structure or ground state is in some doubt; see the notes after the results.", "structure": {"cell": {"a": 5.034, "b": 5.412, "c": 5.533}, "sites": [["In", "4d", 0.1862, 0.0223, 0.25], ["O", "4c", 0.9648, 0.25, 0], ["F", "4d", 0.433, 0.364, 0.25]], "relaxed_in": "r²SCAN", "starting_structure": "a calculated one from the Alexandria database"}, "values": {"electron_mass_mₑ": 0.27, "electron_masses_by_direction_mₑ": {"along c": 0.26, "along b": 0.27, "along a": 0.29}, "electron_density_of_states_mass_mₑ": 0.27, "effective_density_of_conduction_states_at_300_K_per_cm3": 3.5e+18, "conduction_bottom_at": "Γ", "distance_to_the_next_conduction_band_eV": 3.93, "hole_mass_mₑ": 1.6, "hole_masses_by_direction_mₑ": {"along b": 0.66, "along c": 2.6, "along a": "over 50"}, "hole_density_of_states_mass_mₑ": 5.6, "effective_density_of_valence_states_at_300_K_per_cm3": 3.3e+20, "valence_top_at": "Γ", "distance_to_the_next_valence_band_eV": 0.0}, "ground_state": {"method": "r²SCAN", "program": "dft", "energy_above_hull_meV_per_atom": 37, "magnetic_order": "none"}, "notes_on_the_results": {"notes": ["Holes, whose edge lies at Γ: 0.66 mₑ along b, 2.60 along c and over 740 along a, with a harmonic mean of 1.57. Their density-of-states mass, with all bands and valleys, is 5.63 mₑ. At the edge's own wavevector, the next band lies 0.07 eV lower. Among the states within 0.1 eV of the edge, that vertical distance falls to zero.", "The remaining notes are on the crystal's structure and ground state.", "The crystal lies 37 meV per atom above another structure of this formula, one from the Materials Project in space group Fddd."]}, "run_times": {"this_property": ["r²SCAN single point with band energies, 2 runs (12 atoms, 54 k-points): 9 s (bands at 1 k-point) and 12 s (bands at 75 k-points) on 4 vCPUs.", "r²SCAN single point with band energies, 5 runs (12 atoms, 54 k-points): from 6 s (bands at 280 k-points) to 13 s (bands at 320 k-points) on 16 vCPUs (AMD EPYC), summing to 42 s.", "BoltzTraP2, band interpolation and Boltzmann transport (12 atoms, 4 bands, 848 irreducible k-points): 37 s on 4 vCPUs (Intel Xeon).", "Together these used 15 vCPU-minutes."]}}